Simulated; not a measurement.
{"molecule": "IrF(CO)", "what": "The cross section and rate for the ionisation of carbonylfluoroiridium by electrons, with its polarisability, in the gas", "formula": "CFIrO", "ligands": {"CO": "carbonyl"}, "about": "Each species is calculated as one molecule in vacuum, in its lowest form found. Molecules are chosen to fill series, and some have never been made.", "series": ["The ions of MF(CO), in the gas", "The ions of Ir(CO)X, in the gas", "The ions of IrF(CO)ₙ, in the gas"], "method": {"structure": "The lowest form found of the neutral, a triplet, from starts that the learned potential OrbMol-v2 proposed. It was relaxed in ωB97X-D3(BJ), in PySCF.", "cross_section": "The binary-encounter-Bethe (BEB) model of Kim and Rudd (Phys. Rev. A 50, 3954), a formula with no fitted constant, on the binding and kinetic energies of Hartree–Fock orbitals from PySCF 2.15.1. Those are in def2-TZVP. The level with the largest share (97%) of the orbital that ωB97X-D3(BJ)'s ion lacks is moved to ωB97M-V's vertical ionisation energy, as is any that lies above that, and the others keep Hartree–Fock's energies, which are often too deep. The rates depend strongly on those levels, so they're rougher than the peak. It's the total over all the ions that a collision gives, but leaves out excitation followed by autoionisation. Orbitals of like energies are listed together. Atoms beyond Ne have that basis uncontracted, and SBKJC core potentials, after Huo and Kim (Chem. Phys. Lett. 319, 576). Ionisation from those cores is left out.", "on_G₀W₀'s_levels": "The same sum, on ωB97X-D3(BJ)'s orbitals in that basis, with their binding energies from PySCF's G₀W₀ (density-fitted, by analytic continuation), and with no level moved. Each estimates a band of the photoelectron spectrum, without spin–orbit coupling, though beyond about 20 eV a real band often breaks up into satellites. Levels that DFT puts deeper than 40 eV only keep DFT's energies, and are marked so. A level's make-up is Löwdin's, in the free atoms' orbitals. Each spin has levels of its own, which only roughly stand for the ion's multiplets.", "dipole_and_polarisability": "ωB97M-V without its VV10 term, in PySCF, with all electrons in x2c-TZVPPall and diffuse functions. The polarisability is the electronic part alone, from the dipole in small static fields."}, "checks_against_measurements": ["On 1 measured peak cross section of a transition metal's compound, BEB on Hartree–Fock's levels is off by 0.30 Å² (2.0%), but that is too few to judge. BEB on G₀W₀'s levels is off by 9.7%.", "The rates, and the cross sections away from the peak, aren't checked.", "On 23 measured first photoelectron bands of transition metals' compounds (mostly closed shells), G₀W₀ is off by a mean of 0.25 eV (2.6%) and at most 0.7 eV, which passes the limit of 5% that was set beforehand. Their deeper levels aren't checked.", "On 16 measured polarisabilities (of hydrides, halides, three metallocenes and OsO4), ωB97M-V is off by a mean of 0.31 Å³ (3.6%), which passes the limit of 6% that was set beforehand, as do its trends. It had no case like this one, so this counts as unchecked."], "vertical_ionisation_energy_eV": {"ωB97M-V": 10.08, "PBE0-D3(BJ)": 10.14, "r²SCAN-D4": 10.09, "B2GP-PLYP-D3(BJ)": 10.28, "CCSD(T)": 10.19}, "Hartree–Fock_orbitals_[binding_eV,kinetic_eV,electrons]": [[11.0, 62.5, 2, "moved to the ionisation energy"], [11.4, 38.7, 1], [11.7, 59.5, 1], [12.0, 67.6, 2], [13.1, 58.9, 1], [14.1, 59.8, 1], [15.5, 76.4, 4], [15.8, 73.0, 2], [18.0, 51.5, 4], [19.6, 57.9, 2], [22.7, 64.7, 2], [39.8, 105.0, 2], [41.4, 77.4, 2], [65.9, 60.5, 3], [69.2, 59.8, 3], [113.8, 45.9, 1], [116.2, 45.4, 1], [310.3, 436.1, 2], [562.4, 794.4, 2], [712.7, 1013.4, 2]], "BEB_cross_section_Å²": {"12 eV": 0.197, "15 eV": 0.893, "20 eV": 2.45, "30 eV": 5.19, "50 eV": 7.72, "70 eV": 8.57, "100 eV": 8.78, "200 eV": 7.58, "500 eV": 4.79, "1000 eV": 2.99}, "its_peak": {"eV": 93, "Å²": 8.79}, "BEB_rate_coefficient_for_Maxwellian_electrons_m³_per_s": {"kT = 2 eV": {"value": 1.4e-16, "with_the_methods'_highest_and_lowest_ionisation_energies": [1.3e-16, 1.4e-16]}, "kT = 3 eV": {"value": 1.3e-15, "with_the_methods'_highest_and_lowest_ionisation_energies": [1.2e-15, 1.3e-15]}, "kT = 5 eV": {"value": 9e-15, "with_the_methods'_highest_and_lowest_ionisation_energies": [8.8e-15, 9e-15]}, "kT = 10 eV": {"value": 5.2e-14, "with_the_methods'_highest_and_lowest_ionisation_energies": [5.1e-14, 5.2e-14]}}, "on_G₀W₀'s_levels": {"G₀W₀_levels_[binding_eV,kinetic_eV,electrons,make-up]": [[10.1, 67.4, 2, "58% Ir 5d, 24% F 2p"], [10.2, 58.2, 1, "100% Ir 5d"], [10.7, 70.7, 2, "53% Ir 5d, 32% F 2p"], [10.9, 39.1, 1, "48% Ir 6s, 43% Ir 5d"], [11.4, 58.3, 1, "100% Ir 5d"], [12.1, 59.2, 1, "100% Ir 5d"], [13.7, 73.7, 6, "72% F 2p"], [16.4, 51.6, 4, "59% O 2p, 32% C 2p"], [17.3, 63.1, 2, "42% O 2p"], [19.8, 61.7, 2, "31% C 2s, 28% O 2p"], [34.2, 106.0, 2, "94% F 2s"], [35.2, 78.5, 2, "57% O 2s"], [60.1, 60.9, 3, "99% Ir 5p", "DFT's"], [61.5, 60.5, 3, "99% Ir 5p", "DFT's"], [104.0, 46.8, 2, "98% Ir 5s", "DFT's"], [283.5, 435.4, 2, "99% C 1s", "DFT's"], [525.4, 793.7, 2, "100% O 1s", "DFT's"], [671.7, 1012.9, 2, "100% F 1s", "DFT's"]], "BEB_cross_section_Å²": {"12 eV": 0.389, "15 eV": 1.43, "20 eV": 3.48, "30 eV": 6.6, "50 eV": 9.33, "70 eV": 10.2, "100 eV": 10.3, "200 eV": 8.76, "500 eV": 5.47, "1000 eV": 3.4}, "its_peak": {"eV": 88, "Å²": 10.4}, "BEB_rate_coefficient_for_Maxwellian_electrons_m³_per_s": {"kT = 2 eV": 2.2e-16, "kT = 3 eV": 1.9e-15, "kT = 5 eV": 1.3e-14, "kT = 10 eV": 6.7e-14}, "agreement": "Its first level, at 10.10 eV, is 2% below ωB97M-V's vertical ionisation energy without its spin–orbit shift. Its peak is 18% above that on Hartree–Fock's levels, and its rate at kT = 3 eV is 51% above theirs."}, "in_ωB97M-V": {"dipole_moment_D": 2.17, "mean_polarisability_Å³": 7.39}, "atoms_in_ωB97X-D3(BJ)_Å": "Ir 0.000 0.000 0.000; F -1.266 -1.341 -0.595; C 1.213 1.281 0.572; O 1.959 2.071 0.924", "run_times": ["ωB97X-D3(BJ) relaxations of a neutral species, with its vibrations, and its single points in four functionals and with spin–orbit coupling, and its ions at that structure, its Hartree–Fock orbitals and its dipole in small fields, in PySCF (4 atoms): 881 s on 4 vCPUs (AMD EPYC).", "ωB97X-D3(BJ) single points of a neutral and its cation, with the neutral's Hartree–Fock orbitals and G0W0 levels, in PySCF (4 atoms): 22 s on 4 vCPUs (AMD EPYC)."]}